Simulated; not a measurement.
{"formula": "Rb3PuF7", "space_group": "Cm", "property": "magnetic ordering temperature, exchange couplings and magnons", "method": {"name": "r²SCAN+U (U = 1 eV on Pu) fit to collinear orders' energies, with a classical Monte Carlo", "program": "The DFT code and UppASD 6.0.2", "known_error": "Our tests had too few crystals with such spins to give its error."}, "notes": ["These values belong to the calculated collinear order, which may well not be the real one, and another order would have others.", "The couplings are from the energies of collinear orders, with the relaxed crystal held. 10 runs were made, in cells of up to 22 atoms. The k-meshes have 18 to 27 points.", "The remaining notes are on the crystal's structure and ground state.", "With spin–orbit coupling a gap in r²SCAN+U is usually too narrow, so it needn't be nearer the real one than the gap without.", "r²SCAN+U can choose the wrong magnetic order, or give one to a crystal that really has none."], "caution": "The crystal's structure or ground state is in some doubt; see the notes after the results.", "structure": {"cell": {"a": 9.001, "b": 8.609, "c": 7.395, "beta": 125.09}, "sites": [["Rb", "2a", 0, 0, 0], ["Rb", "4b", 0.0018, 0.265, 0.5155], ["Pu", "2a", 0.4575, 0, 0.9824], ["F", "2a", 0.1517, 0, 0.7632], ["F", "2a", 0.3699, 0, 0.2093], ["F", "2a", 0.6309, 0, 0.8573], ["F", "4b", 0.1233, 0.3143, 0.2246], ["F", "4b", 0.3748, 0.214, 0.7781]], "relaxed_in": "r²SCAN+U (U = 1 eV on Pu)", "starting_structure": "a calculated one from the Alexandria database"}, "values": {"curie_temperature_K": null}, "ground_state": {"method": "r²SCAN+U", "program": "dft", "energy_above_hull_meV_per_atom": 3, "magnetic_order": "ferromagnetic", "kind_of_order_is_decided_in_this_method": false}, "notes_on_the_results": {"notes": ["Because of the f moments of Pu, none of the figures below is given as a value.", "They are fitted to E = −Σ J e·e over pairs of unit vectors, so a positive J favours parallel spins. There are 5 couplings, out to 8.6 Å, which take in those of longer bonds. They have as many terms as there are energies, so nothing tests the fit. The spins are Pu 4.0 μB, by the orders' net moments. Spin–orbit coupling is left out, and the functional describes the f moments of Pu badly, so what follows may be far from the truth.", "No coupling reaches 0.01 meV, so its spins are as good as free, and there are no values.", "The remaining notes are on the crystal's structure and ground state.", "The ground state's moments on plutonium are the spins alone, without the orbital moments that spin–orbit coupling brings. The real moments on plutonium, and their order, may be quite different, or they may vanish.", "The magnetic order is undecided, since the lowest states are too close to rank with confidence."]}, "run_times": {"this_property": ["r²SCAN+U single point, 4 runs (22 atoms, spin-polarised): from 38 s (18 k-points) to 2.9 min (24 k-points) on 4 vCPUs, summing to 8.1 min.", "r²SCAN+U single point, 6 runs (22 atoms, spin-polarised): from 17 s to 62 s (both of those: 24 k-points) on 16 vCPUs, summing to 3.4 min.", "Together these used 87 vCPU-minutes."]}}